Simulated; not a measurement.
{"formula": "Sc4Si2N", "space_group": "I4/mmm", "property": "relaxed structure and formation energy", "method": {"name": "r²SCAN", "program": "dft", "known_error": "On alloys and other crystals with few anions or none in our tests, it missed measured formation enthalpies by 0.05 eV per atom and volumes by 1.5% on average. Its competing phases and elements may have used one too. Put on one zero, their energies agreed within 0.13 meV per atom in nine of ten, but about one magnetic run in fifty ended in another state."}, "notes": ["A learned potential took the relaxation's first steps, and DFT finished it. No distortion of lower symmetry was looked for, except any that an order of spins or orbitals brings, so the crystal may be unstable against one.", "The hull is built from a list of measured and predicted phases of these elements, in the same method. Most of those were relaxed by a learned potential and then loosely by DFT, which in a few left the potential's cell as it was.", "In our tests the cohesive energies of 22 transition metals missed by 0.4 eV per atom on average, and a compound carries its elements' errors in proportion.", "The states at the Fermi level are averaged over about 0.1 eV.", "A label such as Sc1 counts that element's sites, in the structure's order.", "The formation energy is relative to hcp Sc (ferromagnetic in r²SCAN, unlike the real metal; the moments lower it by about 40 meV per atom), diamond Si and N₂ molecules.", "Our list of phases has no other structure of this formula, so none was compared."], "caution": "Some of these results are doubtful; see the notes after them.", "values": {"formation_energy_eV_per_atom": -1.115, "energy_above_hull_meV_per_atom": 94, "cohesive_energy_eV_per_atom": 5.43, "band_gap_eV": 0.0, "states_at_fermi_level_per_eV_per_atom": 0.73, "unenhanced_sommerfeld_coefficient_mJ_per_K2_per_mol_of_atoms": 1.72, "density_g_per_cm3": 3.29, "volume_Å3_per_atom": 18.05, "magnetic_order": "ferromagnetic", "kind_of_order_is_decided_in_this_method": false, "net_moment_μB_per_formula_unit": 0.68, "dimensions_of_bonding": 3, "is_polar": false, "nearest_neighbours_Å": {"Sc–N": 2.11, "Sc–Si": 2.77}, "neighbours": {"Sc1": "2 N at 2.11 Å (180° apart), 4 Si at 2.90 Å and 8 Sc (4 at 2.98 and 4 at 3.15 Å)", "Sc2": "1 N at 2.35 Å, 5 Si (1 at 2.77 and 4 at 3.00 Å) and 4 Sc at 3.15 Å", "Si": "9 Sc (1 at 2.77, 4 at 2.90 and 4 at 3.00 Å)", "N": "6 Sc (4 at 2.11 and 2 at 2.35 Å) [NSc₆ octahedron, uneven bonds]"}, "shortest_distances_of_other_pairs_Å": {"Si–Si": 3.97}, "lowest_mixture_of_other_formulas": [{"formula": "Sc5Si3", "space_group": "P6_3/mcm", "share_of_atoms": 0.571, "formation_energy_eV_per_atom": -0.81, "structure_is_from": "the Materials Project"}, {"formula": "ScN", "space_group": "Fm-3m", "share_of_atoms": 0.286, "formation_energy_eV_per_atom": -2.18, "structure_is_from": "the Materials Project"}, {"formula": "ScSi", "space_group": "Cmcm", "share_of_atoms": 0.143, "formation_energy_eV_per_atom": -0.87, "structure_is_from": "the Materials Project"}], "energy_above_that_mixture_meV_per_atom": 94}, "structure": {"cell": {"a": 4.218, "c": 14.206}, "sites": [["Sc", "4c", 0, 0.5, 0], ["Sc", "4e", 0, 0, 0.1651], ["Si", "4e", 0, 0, 0.3604], ["N", "2a", 0, 0, 0]], "relaxed_in": "r²SCAN", "before_relaxation": {"source": "a calculated one from the Alexandria database", "space_group": "I4/mmm", "cell": {"a": 4.233, "c": 14.2}, "sites": [["Sc", "4c", 0, 0.5, 0], ["Sc", "4e", 0, 0, 0.1651], ["Si", "4e", 0, 0, 0.3605], ["N", "2a", 0, 0, 0]]}}, "notes_on_the_results": {"notes": ["The magnetic order is undecided, since the lowest states are too close to rank with confidence. DFT often gives a metal weak moments that the real one lacks, so this one's may not be real."]}, "run_times": {"relaxation_and_ground_state": ["The learned potential PET-MAD, first guess at the structure, which DFT may not use (7 atoms): 13 s on 4 vCPUs (Intel Xeon).", "r²SCAN single point, 6 runs (7 atoms): from 9 s (243 k-points, light settings) to 29 s (800 k-points) on 4 vCPUs, summing to 1.7 min.", "r²SCAN single point, 6 runs (spin-polarised): from 11 s (7 atoms, 243 k-points, light settings) to 28 s (14 atoms, 144 k-points, light settings) on 16 vCPUs (Intel Xeon), summing to 1.9 min.", "r²SCAN relaxation (7 atoms, 400 k-points, 5 steps): 10 s on 16 vCPUs (Intel Xeon).", "r²SCAN relaxation (7 atoms, 800 k-points, spin-polarised, 4 steps): 34 s on 4 vCPUs (Intel Xeon 6975P-C).", "r²SCAN single point with band energies (7 atoms, 800 k-points, bands at 172 k-points, spin-polarised): 23 s on 16 vCPUs (Intel Xeon).", "Together these used 50 vCPU-minutes."]}}